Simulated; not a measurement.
{"formula": "Ca2GdOsO6", "space_group": "C2/m", "property": "magnetic ground state among collinear orders", "method": {"name": "r²SCAN", "program": "dft", "known_error": "On compounds whose moments are Gd's in our tests, it told rightly whether a magnet has a net moment or is an antiferromagnet in 74 of 88, and gave a net moment to 14 of the 68 antiferromagnets. Its competing phases and elements may have used any of our builds. Put on one zero, their energies agreed within 0.13 meV per atom in nine of ten, but about one magnetic run in fifty ended in another state."}, "notes": ["The moments are spins alone, and a site's is that within a sphere whose radius is about 0.4 of its atom's shortest bond. That holds only a third to three quarters of a 4d or 5d ion's spin.", "A label such as O2 counts that element's sites, in the structure's order.", "The values with spin–orbit coupling rest on a further run, with no atom moved and the spins started along c. All the others leave it out.", "With spin–orbit coupling a gap in r²SCAN is usually too narrow, so it needn't be nearer the real one than the gap without.", "The magnetic orders were compared without spin–orbit coupling, which is strong on Os, and can change which is lowest."], "caution": "Some of these results are doubtful; see the notes after them.", "values": {"magnetic_order": "antiferromagnetic", "kind_of_order_is_decided_in_this_method": true, "net_moment_μB_per_formula_unit": 0.0, "site_moments_μB": {"Gd": [6.81, -6.81], "Os": [1.38, -1.38], "O2": [0.09, -0.09], "O1": [0.12, -0.12]}, "with_spin_orbit": {"sizes_of_spin_moments_μB": {"Gd": 6.79, "Os": 1.33}}, "without_it_on_the_same_k_points": {"sizes_of_spin_moments_μB": {"Gd": 6.81, "Os": 1.38}}, "list_of_orders": [{"order": "the ground state's order (spins opposed in half of the Os–Os pairs at 5.65 Å, all at 5.71 Å and 2/3 of the Gd–Os pairs at 4.05 Å)", "energy_meV_per_magnetic_atom": -33}, {"order": "spins opposed in all of the Os–Os pairs at 5.65 Å, none at 5.71 Å and 2/3 of the Gd–Os pairs at 4.05 Å", "energy_meV_per_magnetic_atom": -31}, {"order": "spins opposed in half of the Os–Os pairs at 5.65 Å, none at 5.71 Å and half of the Gd–Os pairs at 4.05 Å", "energy_meV_per_magnetic_atom": -28}, {"order": "Gd opposed to Os (spins opposed in none of the Os–Os pairs at 5.65 Å, none at 5.71 Å and all of the Gd–Os pairs at 4.05 Å)", "energy_meV_per_magnetic_atom": -23}, {"order": "parallel spins", "energy_meV_per_magnetic_atom": 0}]}, "structure": {"cell": {"a": 9.721, "b": 5.757, "c": 5.71, "beta": 123.79}, "sites": [["Ca", "4i", 0.2463, 0, 0.717], ["Gd", "2a", 0, 0, 0], ["Os", "2d", 0, 0.5, 0.5], ["O", "4i", 0.2738, 0, 0.1528], ["O", "8j", 0.0683, 0.2625, 0.3387]], "relaxed_in": "r²SCAN", "starting_structure": "a calculated one from the Open Quantum Materials Database"}, "ground_state": {"method": "r²SCAN", "program": "dft", "energy_above_hull_meV_per_atom": 47}, "notes_on_the_results": {"notes": ["By their coarse meshes of k-points, the list's energies can be several meV off.", "The crystal's relaxation began in space group P-1 with 10 atoms in the primitive cell, and ended within 0.03 Å of the higher symmetry of space group C2/m.", "Os spins are opposed in half of the Os–Os pairs at 5.65 Å and in all at 5.71 Å. Gd spins are opposed in half of the Gd–Gd pairs at 5.65 Å and in all at 5.71 Å. The spins form alternating (111) layers, 2.9 Å apart.", "This is the lowest state found from nine collinear starts. The list's distances and energies, per Gd or Os atom, are from rougher runs with fewer k-points, on the structure relaxed from parallel spins. With the two compared states relaxed and with the full k-points, this state lies 33 meV per Gd or Os atom below parallel spins. The list leaves out further states, from −26 up.", "Without a U, the gap in r²SCAN of a compound with moments on an open d shell can be several times too narrow."]}}